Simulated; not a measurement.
{"series": "Core levels after adsorption of thiophene on the close-packed faces of bare metals", "what_changes": "the metal", "about": "These values are gathered from the members' own records, and the series may have further members that aren't given here. A pair of members is compared in the methods that have both. The methods disagree on it if two put it in opposite orders, each by more than any stated margin, and it's otherwise too close to tell if one is within that margin. Signs are counted likewise. A percentage is null where the mean size is within the margin. Agreement between methods doesn't show that they're right.", "quantities": [{"quantity": "S 2p3/2 binding energy from the Fermi level, in eV", "methods_and_checks": ["Plane-wave PAW DFT in VASP 6.6.1, as the difference of total energies with and without a core hole, corrected on a surface for the hole's periodic images. Each functional takes the same structure, which r²SCAN+rVV10 in our DFT code relaxed, mostly from a learned potential's proposal. Each element's binding energies are tied to one measured line, so the functionals' agreement on their size shows little, and it's their changes between members that test them. The runs have a frozen core, and on our test molecules r²SCAN's 2p shifts of Al, Si, P and S were on average 6 to 7% larger than all-electron PySCF's, by up to 0.6 eV, and some metals' were off by as large a share or more. A small shift whose initial- and final-state parts nearly cancel can be off by a larger one. A member with unlike atoms of an element gives the sort that its note names. Unless the quantity names an element, that atom can be of another element from one member to the next, as the one that binds comes first. Outside metals each face has its own zero, its vacuum level, so a change of binding energy between faces includes that of their potentials, and spectra wouldn't show it as it stands. Members can differ in their site and coverage, and their own records have the known errors."], "members": [{"member": "bare Co(0001)", "note": "2p3/2 of S in thiophene, bonded to 2 C, and to Co of the surface; its sort is unchecked against measurements", "r²SCAN": 163.45, "RPBE": 163.51, "PBEsol": 163.52}, {"member": "bare Cu(111)", "note": "2p3/2 of S in thiophene, bonded to 2 C, and to Cu of the surface; its sort is unchecked against measurements", "r²SCAN": 164.25, "RPBE": 164.22, "PBEsol": 164.19}, {"member": "bare Mo(110)", "note": "2p3/2 of S in thiophene, bonded to 2 C, and to Mo of the surface; its sort is unchecked against measurements", "r²SCAN": 163.18, "RPBE": 163.21, "PBEsol": 163.25}, {"member": "bare Ru(0001)", "note": "2p3/2 of S in thiophene, bonded to 2 C, and to Ru of the surface; its sort is unchecked against measurements", "r²SCAN": 163.39, "RPBE": 163.42, "PBEsol": 163.44}, {"member": "bare Rh(111)", "note": "2p3/2 of S in thiophene, bonded to 2 C, and to Rh of the surface; its sort is unchecked against measurements", "r²SCAN": 163.58, "RPBE": 163.59, "PBEsol": 163.59}, {"member": "bare W(110)", "note": "2p3/2 of S in thiophene, bonded to 2 C, and to W of the surface; its sort is unchecked against measurements", "r²SCAN": 163.28, "RPBE": 163.31, "PBEsol": 163.34}], "agreement": {"margin": 0.1, "all methods": {"on_each_member's_sign": {"agree": 6, "disagree": 0}, "on_each_pair's_order": {"agree": 11, "disagree": 0, "too_close_to_tell": 4}}, "RPBE against r²SCAN": {"on_each_member's_sign": {"agree": 6, "disagree": 0}, "on_each_pair's_order": {"agree": 12, "disagree": 0, "too_close_to_tell": 3}, "mean_difference": 0.0217, "mean_absolute_difference_as_percent_of_the_mean_size": 0.0, "mean_absolute_difference_in_changes_between_members_as_percent_of_their_mean_size": 8.1}, "PBEsol against r²SCAN": {"on_each_member's_sign": {"agree": 6, "disagree": 0}, "on_each_pair's_order": {"agree": 11, "disagree": 0, "too_close_to_tell": 4}, "mean_difference": 0.0333, "mean_absolute_difference_as_percent_of_the_mean_size": 0.0, "mean_absolute_difference_in_changes_between_members_as_percent_of_their_mean_size": 13.3}}}, {"quantity": "shift from free thiophene's S bonded to 2 C, in eV", "methods_and_checks": ["Plane-wave PAW DFT in VASP 6.6.1, as the difference of total energies with and without a core hole, corrected on a surface for the hole's periodic images. Each functional takes the same structure, which r²SCAN+rVV10 in our DFT code relaxed, mostly from a learned potential's proposal. Each element's binding energies are tied to one measured line, so the functionals' agreement on their size shows little, and it's their changes between members that test them. The runs have a frozen core, and on our test molecules r²SCAN's 2p shifts of Al, Si, P and S were on average 6 to 7% larger than all-electron PySCF's, by up to 0.6 eV, and some metals' were off by as large a share or more. A small shift whose initial- and final-state parts nearly cancel can be off by a larger one. A member with unlike atoms of an element gives the sort that its note names. Unless the quantity names an element, that atom can be of another element from one member to the next, as the one that binds comes first. Outside metals each face has its own zero, its vacuum level, so a change of binding energy between faces includes that of their potentials, and spectra wouldn't show it as it stands. Members can differ in their site and coverage, and their own records have the known errors."], "members": [{"member": "bare Co(0001)", "note": "2p3/2 of S in thiophene, bonded to 2 C, and to Co of the surface; counted from free thiophene's S bonded to 2 C; its sort is unchecked against measurements", "r²SCAN": -1.37, "RPBE": -1.49, "PBEsol": -1.27}, {"member": "bare Cu(111)", "note": "2p3/2 of S in thiophene, bonded to 2 C, and to Cu of the surface; counted from free thiophene's S bonded to 2 C; its sort is unchecked against measurements", "r²SCAN": -0.74, "RPBE": -0.96, "PBEsol": -0.79}, {"member": "bare Mo(110)", "note": "2p3/2 of S in thiophene, bonded to 2 C, and to Mo of the surface; counted from free thiophene's S bonded to 2 C; its sort is unchecked against measurements", "r²SCAN": -2.03, "RPBE": -2.13, "PBEsol": -1.9}, {"member": "bare Ru(0001)", "note": "2p3/2 of S in thiophene, bonded to 2 C, and to Ru of the surface; counted from free thiophene's S bonded to 2 C; its sort is unchecked against measurements", "r²SCAN": -1.4, "RPBE": -1.5, "PBEsol": -1.28}, {"member": "bare Rh(111)", "note": "2p3/2 of S in thiophene, bonded to 2 C, and to Rh of the surface; counted from free thiophene's S bonded to 2 C; its sort is unchecked against measurements", "r²SCAN": -1.12, "RPBE": -1.22, "PBEsol": -1.01}, {"member": "bare W(110)", "note": "2p3/2 of S in thiophene, bonded to 2 C, and to W of the surface; counted from free thiophene's S bonded to 2 C; its sort is unchecked against measurements", "r²SCAN": -1.64, "RPBE": -1.8, "PBEsol": -1.64}], "agreement": {"margin": 0.1, "all methods": {"on_each_member's_sign": {"agree": 6, "disagree": 0}, "on_each_pair's_order": {"agree": 14, "disagree": 0, "too_close_to_tell": 1}}, "RPBE against r²SCAN": {"on_each_member's_sign": {"agree": 6, "disagree": 0}, "on_each_pair's_order": {"agree": 14, "disagree": 0, "too_close_to_tell": 1}, "mean_difference": -0.133, "mean_absolute_difference_as_percent_of_the_mean_size": 9.6, "mean_absolute_difference_in_changes_between_members_as_percent_of_their_mean_size": 10.0}, "PBEsol against r²SCAN": {"on_each_member's_sign": {"agree": 6, "disagree": 0}, "on_each_pair's_order": {"agree": 14, "disagree": 0, "too_close_to_tell": 1}, "mean_difference": 0.0683, "mean_absolute_difference_as_percent_of_the_mean_size": 6.1, "mean_absolute_difference_in_changes_between_members_as_percent_of_their_mean_size": 15.8}}}, {"quantity": "C 1s binding energy from the Fermi level, in eV", "methods_and_checks": ["Plane-wave PAW DFT in VASP 6.6.1, as the difference of total energies with and without a core hole, corrected on a surface for the hole's periodic images. Each functional takes the same structure, which r²SCAN+rVV10 in our DFT code relaxed, mostly from a learned potential's proposal. Each element's binding energies are tied to one measured line, so the functionals' agreement on their size shows little, and it's their changes between members that test them. The runs have a frozen core, and on our test molecules r²SCAN's 2p shifts of Al, Si, P and S were on average 6 to 7% larger than all-electron PySCF's, by up to 0.6 eV, and some metals' were off by as large a share or more. A small shift whose initial- and final-state parts nearly cancel can be off by a larger one. A member with unlike atoms of an element gives the sort that its note names. Unless the quantity names an element, that atom can be of another element from one member to the next, as the one that binds comes first. Outside metals each face has its own zero, its vacuum level, so a change of binding energy between faces includes that of their potentials, and spectra wouldn't show it as it stands. Members can differ in their site and coverage, and their own records have the known errors."], "members": [{"member": "bare Co(0001)", "note": "1s of C in thiophene, bonded to H and 2 C, and to 2 Co of the surface; its sort is unchecked against measurements", "r²SCAN": 284.6, "RPBE": 284.63, "PBEsol": 284.72}, {"member": "bare Cu(111)", "note": "1s of C in thiophene, bonded to H, C and S; its sort is unchecked against measurements", "r²SCAN": 284.78, "RPBE": 284.73, "PBEsol": 284.81}, {"member": "bare Mo(110)", "note": "1s of C in thiophene, bonded to H, C and S, and to 2 Mo of the surface; its sort is unchecked against measurements", "r²SCAN": 284.84, "RPBE": 284.87, "PBEsol": 285.0}, {"member": "bare Ru(0001)", "note": "1s of C in thiophene, bonded to H and 2 C, and to Ru of the surface; its sort is unchecked against measurements", "r²SCAN": 284.4, "RPBE": 284.41, "PBEsol": 284.5}, {"member": "bare Rh(111)", "note": "1s of C in thiophene, bonded to H and 2 C, and to Rh of the surface; its sort is unchecked against measurements", "r²SCAN": 284.51, "RPBE": 284.51, "PBEsol": 284.59}, {"member": "bare W(110)", "note": "1s of C in thiophene, bonded to H and 2 C, and to 2 W of the surface; its sort is unchecked against measurements", "r²SCAN": 284.39, "RPBE": 284.4, "PBEsol": 284.51}]}, {"quantity": "shift from free thiophene's C bonded to H and 2 C, in eV", "methods_and_checks": ["Plane-wave PAW DFT in VASP 6.6.1, as the difference of total energies with and without a core hole, corrected on a surface for the hole's periodic images. Each functional takes the same structure, which r²SCAN+rVV10 in our DFT code relaxed, mostly from a learned potential's proposal. Each element's binding energies are tied to one measured line, so the functionals' agreement on their size shows little, and it's their changes between members that test them. The runs have a frozen core, and on our test molecules r²SCAN's 2p shifts of Al, Si, P and S were on average 6 to 7% larger than all-electron PySCF's, by up to 0.6 eV, and some metals' were off by as large a share or more. A small shift whose initial- and final-state parts nearly cancel can be off by a larger one. A member with unlike atoms of an element gives the sort that its note names. Unless the quantity names an element, that atom can be of another element from one member to the next, as the one that binds comes first. Outside metals each face has its own zero, its vacuum level, so a change of binding energy between faces includes that of their potentials, and spectra wouldn't show it as it stands. Members can differ in their site and coverage, and their own records have the known errors."], "members": [{"member": "bare Co(0001)", "note": "1s of C in thiophene, bonded to H and 2 C, and to 2 Co of the surface; counted from free thiophene's C bonded to H and 2 C; its sort is unchecked against measurements", "r²SCAN": -0.83, "RPBE": -0.94, "PBEsol": -0.69}, {"member": "bare Cu(111)", "note": "1s of C in thiophene, bonded to H and 2 C; counted from free thiophene's C bonded to H and 2 C; its sort is unchecked against measurements", "r²SCAN": -0.91, "RPBE": -1.13, "PBEsol": -0.95}, {"member": "bare Mo(110)", "note": "1s of C in thiophene, bonded to H and 2 C, and to Mo of the surface; the mean of 1 at -1.78 and 1 at -1.22 in r²SCAN; counted from free thiophene's C bonded to H and 2 C; its sort is unchecked against measurements", "r²SCAN": -1.5, "RPBE": -1.58, "PBEsol": -1.34}, {"member": "bare Ru(0001)", "note": "1s of C in thiophene, bonded to H and 2 C, and to Ru of the surface; counted from free thiophene's C bonded to H and 2 C; its sort is unchecked against measurements", "r²SCAN": -1.0, "RPBE": -1.07, "PBEsol": -0.84}, {"member": "bare Rh(111)", "note": "1s of C in thiophene, bonded to H and 2 C, and to Rh of the surface; counted from free thiophene's C bonded to H and 2 C; its sort is unchecked against measurements", "r²SCAN": -0.8, "RPBE": -0.87, "PBEsol": -0.64}, {"member": "bare W(110)", "note": "1s of C in thiophene, bonded to H and 2 C, and to 2 W of the surface; counted from free thiophene's C bonded to H and 2 C; its sort is unchecked against measurements", "r²SCAN": -1.14, "RPBE": -1.26, "PBEsol": -1.09}], "agreement": {"margin": 0.1, "all methods": {"on_each_member's_sign": {"agree": 6, "disagree": 0}, "on_each_pair's_order": {"agree": 12, "disagree": 0, "too_close_to_tell": 3}}, "RPBE against r²SCAN": {"on_each_member's_sign": {"agree": 6, "disagree": 0}, "on_each_pair's_order": {"agree": 12, "disagree": 0, "too_close_to_tell": 3}, "mean_difference": -0.112, "mean_absolute_difference_as_percent_of_the_mean_size": 10.8, "mean_absolute_difference_in_changes_between_members_as_percent_of_their_mean_size": 20.6}, "PBEsol against r²SCAN": {"on_each_member's_sign": {"agree": 6, "disagree": 0}, "on_each_pair's_order": {"agree": 12, "disagree": 0, "too_close_to_tell": 3}, "mean_difference": 0.105, "mean_absolute_difference_as_percent_of_the_mean_size": 11.5, "mean_absolute_difference_in_changes_between_members_as_percent_of_their_mean_size": 29.9}}}, {"quantity": "shift from free thiophene's C bonded to H, C and S, in eV", "methods_and_checks": ["Plane-wave PAW DFT in VASP 6.6.1, as the difference of total energies with and without a core hole, corrected on a surface for the hole's periodic images. Each functional takes the same structure, which r²SCAN+rVV10 in our DFT code relaxed, mostly from a learned potential's proposal. Each element's binding energies are tied to one measured line, so the functionals' agreement on their size shows little, and it's their changes between members that test them. The runs have a frozen core, and on our test molecules r²SCAN's 2p shifts of Al, Si, P and S were on average 6 to 7% larger than all-electron PySCF's, by up to 0.6 eV, and some metals' were off by as large a share or more. A small shift whose initial- and final-state parts nearly cancel can be off by a larger one. A member with unlike atoms of an element gives the sort that its note names. Unless the quantity names an element, that atom can be of another element from one member to the next, as the one that binds comes first. Outside metals each face has its own zero, its vacuum level, so a change of binding energy between faces includes that of their potentials, and spectra wouldn't show it as it stands. Members can differ in their site and coverage, and their own records have the known errors."], "members": [{"member": "bare Co(0001)", "note": "1s of C in thiophene, bonded to H, C and S, and to Co of the surface; counted from free thiophene's C bonded to H, C and S; its sort is unchecked against measurements", "r²SCAN": -1.24, "RPBE": -1.32, "PBEsol": -1.09}, {"member": "bare Cu(111)", "note": "1s of C in thiophene, bonded to H, C and S; counted from free thiophene's C bonded to H, C and S; its sort is unchecked against measurements", "r²SCAN": -1.08, "RPBE": -1.29, "PBEsol": -1.09}, {"member": "bare Mo(110)", "note": "1s of C in thiophene, bonded to H, C and S, and to 2 Mo of the surface; counted from free thiophene's C bonded to H, C and S; its sort is unchecked against measurements", "r²SCAN": -1.25, "RPBE": -1.32, "PBEsol": -1.08}, {"member": "bare Ru(0001)", "note": "1s of C in thiophene, bonded to H, C and S, and to Ru of the surface; counted from free thiophene's C bonded to H, C and S; its sort is unchecked against measurements", "r²SCAN": -1.22, "RPBE": -1.3, "PBEsol": -1.08}, {"member": "bare Rh(111)", "note": "1s of C in thiophene, bonded to H, C and S, and to Rh of the surface; counted from free thiophene's C bonded to H, C and S; its sort is unchecked against measurements", "r²SCAN": -0.96, "RPBE": -1.04, "PBEsol": -0.82}, {"member": "bare W(110)", "note": "1s of C in thiophene, bonded to H, C and S, and to W of the surface; counted from free thiophene's C bonded to H, C and S; its sort is unchecked against measurements", "r²SCAN": -1.69, "RPBE": -1.81, "PBEsol": -1.65}], "agreement": {"margin": 0.1, "all methods": {"on_each_member's_sign": {"agree": 6, "disagree": 0}, "on_each_pair's_order": {"agree": 9, "disagree": 0, "too_close_to_tell": 6}}, "RPBE against r²SCAN": {"on_each_member's_sign": {"agree": 6, "disagree": 0}, "on_each_pair's_order": {"agree": 9, "disagree": 0, "too_close_to_tell": 6}, "mean_difference": -0.107, "mean_absolute_difference_as_percent_of_the_mean_size": 8.6, "mean_absolute_difference_in_changes_between_members_as_percent_of_their_mean_size": 19.6}, "PBEsol against r²SCAN": {"on_each_member's_sign": {"agree": 6, "disagree": 0}, "on_each_pair's_order": {"agree": 9, "disagree": 0, "too_close_to_tell": 6}, "mean_difference": 0.105, "mean_absolute_difference_as_percent_of_the_mean_size": 8.7, "mean_absolute_difference_in_changes_between_members_as_percent_of_their_mean_size": 29.4}}}, {"quantity": "shift from the substrate's own line, of a surface atom that the species has changed, in eV", "methods_and_checks": ["Plane-wave PAW DFT in VASP 6.6.1, as the difference of total energies with and without a core hole, corrected on a surface for the hole's periodic images. Each functional takes the same structure, which r²SCAN+rVV10 in our DFT code relaxed, mostly from a learned potential's proposal. Each element's binding energies are tied to one measured line, so the functionals' agreement on their size shows little, and it's their changes between members that test them. The runs have a frozen core, and on our test molecules r²SCAN's 2p shifts of Al, Si, P and S were on average 6 to 7% larger than all-electron PySCF's, by up to 0.6 eV, and some metals' were off by as large a share or more. A small shift whose initial- and final-state parts nearly cancel can be off by a larger one. A member with unlike atoms of an element gives the sort that its note names. Unless the quantity names an element, that atom can be of another element from one member to the next, as the one that binds comes first. Outside metals each face has its own zero, its vacuum level, so a change of binding energy between faces includes that of their potentials, and spectra wouldn't show it as it stands. Members can differ in their site and coverage, and their own records have the known errors."], "members": [{"member": "bare Co(0001)", "note": "2p3/2 of surface Co bonded to 9 Co, and to 2 C of the species; its own record has a doubt; its sort is unchecked against measurements", "r²SCAN": -0.1, "RPBE": -0.06, "PBEsol": -0.07}, {"member": "bare Cu(111)", "note": "2p3/2 of surface Cu bonded to 9 Cu, and to S of the species; its sort is unchecked against measurements", "r²SCAN": 0.04, "RPBE": 0.03, "PBEsol": 0.03}, {"member": "bare Mo(110)", "note": "3d5/2 of surface Mo bonded to 10 Mo, and to 3 C of the species; its sort is unchecked against measurements", "r²SCAN": -0.08, "RPBE": -0.09, "PBEsol": -0.1}, {"member": "bare Ru(0001)", "note": "3d5/2 of surface Ru bonded to 9 Ru, and to 2 C of the species; its sort is unchecked against measurements", "r²SCAN": -0.29, "RPBE": -0.26, "PBEsol": -0.25}, {"member": "bare Rh(111)", "note": "3d5/2 of surface Rh bonded to 9 Rh, and to 2 C of the species; its sort is unchecked against measurements", "r²SCAN": 0.06, "RPBE": 0.03, "PBEsol": 0.01}, {"member": "bare W(110)", "note": "4f7/2 of surface W bonded to 10 W, and to 2 C of the species; its sort is unchecked against measurements", "r²SCAN": -0.16, "RPBE": -0.17, "PBEsol": -0.17}], "agreement": {"margin": 0.1, "all methods": {"on_each_member's_sign": {"agree": 2, "disagree": 0, "too_close_to_tell": 4}, "on_each_pair's_order": {"agree": 8, "disagree": 0, "too_close_to_tell": 7}}, "RPBE against r²SCAN": {"on_each_member's_sign": {"agree": 2, "disagree": 0, "too_close_to_tell": 4}, "on_each_pair's_order": {"agree": 8, "disagree": 0, "too_close_to_tell": 7}, "mean_difference": 0.00167, "mean_absolute_difference_as_percent_of_the_mean_size": 17.8, "mean_absolute_difference_in_changes_between_members_as_percent_of_their_mean_size": 19.8}, "PBEsol against r²SCAN": {"on_each_member's_sign": {"agree": 2, "disagree": 0, "too_close_to_tell": 4}, "on_each_pair's_order": {"agree": 8, "disagree": 0, "too_close_to_tell": 7}, "mean_difference": -0.00333, "mean_absolute_difference_as_percent_of_the_mean_size": 21.9, "mean_absolute_difference_in_changes_between_members_as_percent_of_their_mean_size": 25.3}}}]}